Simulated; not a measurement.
{"material": "Pd₂Ge on F-terminated diamond(111)", "family": "contacts to diamond", "design": {"semiconductor": "diamond", "face": "(111)", "contact": "Pd2Ge", "termination": "F"}, "name": "Pd₂Ge on F-terminated diamond(111)", "semiconductor": "diamond", "semiconductor_face": "(111)", "contact": "Pd2Ge", "contact_structure": "Fe₂P type", "contact_space_group": "P-62m", "spin": "none, so any magnetic order is left out", "terminating_element": "F", "segregated_element": null, "method": "Periodic cells of alternating semiconductor and contact, each with two interfaces and its own orientation of the contact, which takes the strain. The learned potential PET-MAD chose each cell's endings and arrangement. Our DFT code then relaxed all but the semiconductor's middle in r²SCAN (PAW, 480 eV). A barrier joins r²SCAN's Fermi level to the bulk's HSE06 band edges through the electrostatic potential in that middle, with spin–orbit coupling in the valence edge. It and the interface energy are means of the cell's two interfaces. The interface energy is against the bulk semiconductor and the strained contact, whose strain energy is the learned potential's, at the chemical potentials given, which are in the middle of any range that is left free, and against the pure element for any added atoms. That with no reservoir has each cell at the potentials that favour it least, of those that the two crystals allow. A relaxation has settled once its forces are under 0.12 eV/Å and the next step promises under 0.03 eV, or once they are under 0.35 eV/Å and two steps have gained under 0.03 eV.", "check_against_measurements": {"summary": "This method failed its comparison with measurements on such contacts. Against published hole barriers of 38 contacts on bare or terminated diamond, it was 0.62 eV off (root mean square), and 0.31 eV too high on average. The difference between two contacts or terminations was 0.66 eV off, which ties with the 0.67 eV of predicting none. Compounds and interface energies are unchecked. That comparison came before terminated faces were made to keep their order, and a rerun of most of those cases was no better. The calculated gap is 5.30 eV, against a measured 5.47 (as quoted by Baumann and Nemanich, Journal of Applied Physics 83, 2072, 1998). So these values are this method's, and aren't known to be a real contact's.", "properties": {}}, "notes": ["with one cell, the barrier is that of the arrangement found, and another search could give a different one", "the interface energy includes the added atoms' binding, against their own gas or crystal, so it can be negative", "every interface is clean and at 0 K; the search lets the outer 3 to 4 Å of each crystal mix, which for a reactive metal can take up most or all of the contact, as that may be only 11 Å thick", "the search is short and can miss the lowest arrangement, and the barriers have no image lowering or band bending", "the k-mesh is shifted to leave out the zone's centre, so states at a band's very edge aren't sampled; a negative barrier means that the Fermi level lies in the band, and its size is rough", "VASP supplied the band edges' small steps from the k-mesh to the true extrema, and the spin–orbit shift", "each face has one terminating atom for each of its outer atoms, and the search favoured arrangements that keep that layer on it under the contact"], "electron_barrier_eV": 0.79, "hole_barrier_eV": 4.5, "hse06_band_gap_eV": 5.3, "interface_energy_J_per_m2": -4.48, "interface_energy_with_no_reservoir_J_per_m2": -4.4, "values_are": "means over the cells", "cells_without_a_result": 0, "barrier_standard_error_eV": 0.23, "barrier_standard_error_is": "from the 0.23 eV by which such a contact's cells usually scatter", "chemical_potentials_against_the_elements_eV": {"C": 0.0, "Pd": -0.4, "Ge": -0.8}, "cells": [{"contact_face": "(0001)", "contact_strains_percent": [-0.3, -0.3], "area_angstrom2": 38.4, "formula": "C140F14Ge14Pd27", "electron_barrier_eV": 0.79, "hole_barrier_eV": 4.5, "interface_energy_J_per_m2": -4.48, "k_mesh": [6, 6, 1], "largest_force_eV_per_angstrom": 0.119, "relaxation_settled": true, "thickest_mixed_layer_angstrom": 0.0, "contact_atoms": 41, "contact_atoms_over_3.6_angstrom_from_the_semiconductors": 41, "structure_from_the_learned_potential": {"lattice_angstrom": [[-1.259, 6.541, 0.0], [-5.035, -4.361, 0.0], [1.825, -0.216, 41.016]], "species": ["Pd", "Pd", "Pd", "Ge", "Ge", "Ge", "Pd", "Pd", "Pd", "F", "F", "F", "F", "F", "F", "F", "C", "C", "C", "C", "C", "C", "C", "C", "C", "C", "C", "C", "C", "C", "C", "C", "C", "C", "C", "C", "C", "C", "C", "C", "C", "C", "C", "C", "C", "C", "C", "C", "C", "C", "C", "C", "C", "C", "C", "C", "C", "C", "C", "C", "C", "C", "C", "C", "C", "C", "C", "C", "C", "C", "C", "C", "C", "C", "C", "C", "C", "C", "C", "C", "C", "C", "C", "C", "C", "C", "C", "C", "C", "C", "C", "C", "C", "C", "C", "C", "C", "C", "C", "C", "C", "C", "C", "C", "C", "C", "C", "C", "C", "C", "C", "C", "C", "C", "C", "C", "C", "C", "C", "C", "C", "C", "C", "C", "C", "C", "C", "C", "C", "C", "C", "C", "C", "C", "C", "C", "C", "C", "C", "C", "C", "C", "C", "C", "C", "C", "C", "C", "C", "C", "C", "C", "C", "C", "C", "C", "F", "F", "F", "F", "F", "F", "F", "Pd", "Pd", "Pd", "Ge", "Ge", "Ge", "Pd", "Pd", "Pd", "Pd", "Pd", "Pd", "Ge", "Ge", "Ge", "Pd", "Pd", "Pd", "Pd", "Pd", "Pd", "Ge", "Ge", "Ge", "Pd", "Pd", "Pd", "Pd", "Pd", "Pd", "Ge", "Ge"], "cartesian_positions_angstrom": [[-5.225, -1.181, -16.254], [-4.581, 2.31, -16.254], [-1.879, 0.012, -16.253], [-2.637, 4.015, -16.164], [-0.118, 1.108, -14.802], [-3.895, 0.38, -14.76], [-3.111, -1.934, -14.526], [-1.254, 5.217, -14.526], [-2.284, 2.217, -14.523], [-3.769, 2.181, -11.895], [-2.508, 0.01, -11.894], [-3.78, -2.175, -11.892], [-2.513, 4.364, -11.896], [-5.028, -0.01, -11.892], [-5.03, -4.355, -11.892], [-1.251, 2.184, -11.897], [-2.516, 0.001, -10.514], [-6.291, 2.183, -10.512], [-3.774, 2.182, -10.515], [-2.514, 4.364, -10.512], [-3.773, -2.178, -10.509], [-5.033, 0.001, -10.511], [-1.257, 2.181, -10.515], [-2.516, -1.454, -10.016], [-1.259, 0.73, -10.019], [-5.035, -1.454, -10.017], [-5.032, 2.909, -10.014], [-3.774, 0.728, -10.018], [-1.255, 5.09, -10.015], [-2.515, 2.909, -10.018], [-1.254, 5.086, -8.471], [-1.255, 0.728, -8.474], [-5.032, -1.454, -8.473], [-2.515, -1.457, -8.472], [-5.033, 2.906, -8.471], [-3.772, 0.728, -8.473], [-2.513, 2.906, -8.472], [-1.255, -0.726, -7.961], [-3.774, -0.726, -7.963], [-5.031, 1.453, -7.958], [-3.773, 3.63, -7.96], [-2.514, 1.454, -7.962], [-1.255, 3.632, -7.96], [-5.032, -2.907, -7.96], [-5.032, 1.452, -6.418], [-1.256, 3.633, -6.419], [-1.254, -0.728, -6.419], [-3.772, -0.727, -6.419], [-5.03, -2.909, -6.419], [-3.772, 3.634, -6.419], [-2.513, 1.453, -6.42], [-5.032, -0.001, -5.905], [-2.511, -0.002, -5.905], [-6.289, 2.177, -5.904], [-2.514, 4.36, -5.904], [-3.772, 2.179, -5.906], [-3.771, -2.182, -5.904], [-1.254, 2.179, -5.906], [0.001, -0.002, -4.364], [-2.514, -0.0, -4.363], [-5.03, -0.001, -4.364], [-3.774, 2.181, -4.362], [-2.516, 4.36, -4.364], [-1.256, 2.181, -4.364], [-3.772, -2.182, -4.363], [-5.03, -1.455, -3.852], [-1.255, 5.085, -3.853], [-3.773, 0.727, -3.853], [-5.033, 2.905, -3.853], [-1.255, 0.728, -3.852], [-2.515, 2.906, -3.853], [-2.515, -1.454, -3.851], [-5.036, -1.454, -2.313], [-1.259, 5.088, -2.313], [-3.777, 0.727, -2.313], [-5.036, 2.907, -2.313], [-1.259, 0.727, -2.313], [-2.518, 2.907, -2.313], [-2.518, -1.454, -2.313], [-3.777, -0.727, -1.799], [-5.036, 1.454, -1.799], [-2.518, 1.454, -1.799], [-3.777, 3.634, -1.799], [-5.036, -2.907, -1.799], [-1.259, 3.634, -1.799], [-1.259, -0.727, -1.799], [-3.777, -0.727, -0.257], [-5.036, 1.454, -0.257], [-2.518, 1.454, -0.257], [-3.777, 3.634, -0.257], [-5.036, -2.907, -0.257], [-1.259, 3.634, -0.257], [-1.259, -0.727, -0.257], [-2.518, 0.0, 0.257], [-3.777, 2.18, 0.257], [-1.259, 2.18, 0.257], [-2.518, 4.361, 0.257], [-3.777, -2.18, 0.257], [-5.036, 0.0, 0.257], [-1.259, 6.541, 0.257], [-2.518, 0.0, 1.799], [-3.777, 2.18, 1.799], [-1.259, 2.18, 1.799], [-2.518, 4.361, 1.799], [-3.777, -2.18, 1.799], [-5.036, 0.0, 1.799], [-1.259, 6.541, 1.799], [-1.259, 0.727, 2.313], [-2.518, 2.907, 2.313], [-5.036, -1.454, 2.313], [-1.259, 5.088, 2.313], [-2.518, -1.454, 2.313], [-3.777, 0.727, 2.313], [-5.036, 2.907, 2.313], [-1.255, 0.728, 3.855], [-2.516, 2.908, 3.854], [-5.034, -1.452, 3.855], [-1.259, 5.086, 3.852], [-2.518, -1.451, 3.852], [-3.778, 0.728, 3.852], [-5.033, 2.909, 3.853], [-5.036, 1.454, 4.364], [-3.775, -0.725, 4.365], [-3.774, 3.638, 4.364], [-1.258, 3.634, 4.366], [-5.032, -2.905, 4.366], [-2.517, 1.454, 4.363], [-1.259, -0.728, 4.364], [-3.774, -0.725, 5.908], [-3.774, 3.635, 5.907], [-5.036, 1.457, 5.907], [-1.256, 3.632, 5.908], [-1.256, -0.726, 5.906], [-5.034, -2.905, 5.907], [-2.514, 1.454, 5.905], [-3.775, -2.179, 6.424], [-1.258, 2.18, 6.42], [-2.514, 0.002, 6.421], [-3.773, 2.18, 6.42], [-5.034, 0.002, 6.42], [-1.259, 6.543, 6.42], [-2.514, 4.362, 6.422], [-3.774, -2.178, 7.97], [-3.774, 2.182, 7.966], [-2.513, 0.005, 7.966], [-5.033, 0.003, 7.968], [-1.258, 2.184, 7.964], [-5.032, -4.353, 7.964], [-2.514, 4.365, 7.97], [-5.031, 2.91, 8.46], [-3.772, 0.728, 8.46], [-5.035, -1.454, 8.46], [-1.254, 0.733, 8.459], [-2.515, -1.448, 8.464], [-2.515, 2.91, 8.461], [-1.255, 5.094, 8.461], [-5.029, 2.918, 9.842], [-1.252, 0.736, 9.841], [-3.764, 0.732, 9.846], [-2.532, -1.456, 9.849], [-5.022, -1.459, 9.843], [-2.527, 2.906, 9.845], [-1.245, 5.107, 9.844], [-2.542, 4.404, 12.447], [-4.459, 0.634, 12.452], [-0.471, 2.004, 12.455], [-4.588, 3.074, 12.686], [-2.072, 0.167, 12.728], [-0.813, 3.805, 14.091], [-1.29, 6.348, 14.177], [-2.776, 2.118, 14.182], [-3.405, -1.419, 14.181], [-2.478, 4.384, 15.926], [-0.479, 2.069, 15.924], [-4.512, 0.596, 15.925], [-2.071, 0.171, 15.999], [-4.586, 3.076, 16.007], [-0.81, 3.802, 17.696], [-1.307, 6.376, 17.706], [-2.79, 2.086, 17.705], [-3.372, -1.418, 17.706], [-2.483, 4.38, 19.47], [-0.476, 2.066, 19.472], [-4.51, 0.599, 19.472], [-2.07, 0.17, 19.471], [-4.587, 3.075, 19.474], [-0.812, 3.802, 21.245], [-1.31, 6.373, 21.236], [-2.79, 2.085, 21.237], [-3.37, -1.417, 21.238], [-2.481, 4.375, 23.017], [-0.474, 2.068, 23.015], [-4.515, 0.597, 23.017], [-2.071, 0.168, 22.939], [-4.588, 3.073, 22.945]]}, "structure_relaxed_in_r2scan": {"lattice_angstrom": [[-1.259, 6.541, 0.0], [-5.035, -4.361, 0.0], [1.832, -0.213, 41.96]], "species": ["Pd", "Pd", "Pd", "Ge", "Ge", "Ge", "Pd", "Pd", "Pd", "F", "F", "F", "F", "F", "F", "F", "C", "C", "C", "C", "C", "C", "C", "C", "C", "C", "C", "C", "C", "C", "C", "C", "C", "C", "C", "C", "C", "C", "C", "C", "C", "C", "C", "C", "C", "C", "C", "C", "C", "C", "C", "C", "C", "C", "C", "C", "C", "C", "C", "C", "C", "C", "C", "C", "C", "C", "C", "C", "C", "C", "C", "C", "C", "C", "C", "C", "C", "C", "C", "C", "C", "C", "C", "C", "C", "C", "C", "C", "C", "C", "C", "C", "C", "C", "C", "C", "C", "C", "C", "C", "C", "C", "C", "C", "C", "C", "C", "C", "C", "C", "C", "C", "C", "C", "C", "C", "C", "C", "C", "C", "C", "C", "C", "C", "C", "C", "C", "C", "C", "C", "C", "C", "C", "C", "C", "C", "C", "C", "C", "C", "C", "C", "C", "C", "C", "C", "C", "C", "C", "C", "C", "C", "C", "C", "C", "C", "F", "F", "F", "F", "F", "F", "F", "Pd", "Pd", "Pd", "Ge", "Ge", "Ge", "Pd", "Pd", "Pd", "Pd", "Pd", "Pd", "Ge", "Ge", "Ge", "Pd", "Pd", "Pd", "Pd", "Pd", "Pd", "Ge", "Ge", "Ge", "Pd", "Pd", "Pd", "Pd", "Pd", "Pd", "Ge", "Ge"], "cartesian_positions_angstrom": [[-5.209, -1.187, -16.825], [-4.582, 2.295, -16.827], [-1.855, 0.042, -16.828], [-2.628, 4.019, -16.773], [-0.1, 1.102, -15.324], [-3.872, 0.387, -15.302], [-3.102, -1.925, -15.136], [-1.246, 5.203, -15.124], [-2.271, 2.238, -15.117], [-3.785, 2.182, -11.892], [-2.52, 0.0, -11.89], [-3.783, -2.182, -11.889], [-2.522, 4.361, -11.89], [-5.038, -0.003, -11.89], [-5.035, -4.358, -11.89], [-1.26, 2.185, -11.889], [-2.522, 0.001, -10.527], [-6.299, 2.182, -10.526], [-3.782, 2.182, -10.529], [-2.521, 4.361, -10.526], [-3.78, -2.18, -10.526], [-5.038, 0.0, -10.526], [-1.262, 2.182, -10.526], [-2.521, -1.453, -10.026], [-1.263, 0.728, -10.026], [-5.038, -1.453, -10.024], [-5.039, 2.907, -10.024], [-3.78, 0.728, -10.026], [-1.261, 5.088, -10.027], [-2.522, 2.907, -10.026], [-1.258, 5.088, -8.481], [-1.26, 0.727, -8.48], [-5.036, -1.454, -8.477], [-2.518, -1.454, -8.48], [-5.035, 2.906, -8.478], [-3.777, 0.728, -8.48], [-2.518, 2.906, -8.48], [-1.258, -0.727, -7.967], [-3.776, -0.726, -7.966], [-5.035, 1.453, -7.963], [-3.776, 3.634, -7.966], [-2.518, 1.453, -7.963], [-1.26, 3.634, -7.966], [-5.035, -2.908, -7.966], [-5.033, 1.452, -6.421], [-1.256, 3.633, -6.424], [-1.256, -0.728, -6.425], [-3.773, -0.728, -6.423], [-5.033, -2.909, -6.423], [-3.774, 3.632, -6.423], [-2.515, 1.452, -6.421], [-5.032, -0.003, -5.91], [-2.514, -0.002, -5.909], [-6.292, 2.178, -5.91], [-2.515, 4.36, -5.91], [-3.774, 2.179, -5.908], [-3.774, -2.182, -5.911], [-1.255, 2.18, -5.911], [0.002, -0.001, -4.368], [-2.516, -0.002, -4.368], [-5.034, -0.002, -4.368], [-3.774, 2.179, -4.366], [-2.516, 4.36, -4.369], [-1.257, 2.18, -4.369], [-3.774, -2.182, -4.37], [-5.032, -1.456, -3.854], [-1.256, 5.086, -3.854], [-3.774, 0.725, -3.854], [-5.033, 2.906, -3.854], [-1.257, 0.726, -3.854], [-2.515, 2.906, -3.854], [-2.515, -1.456, -3.854], [-5.036, -1.454, -2.313], [-1.259, 5.088, -2.313], [-3.777, 0.727, -2.313], [-5.036, 2.907, -2.313], [-1.259, 0.727, -2.313], [-2.518, 2.907, -2.313], [-2.518, -1.454, -2.313], [-3.777, -0.727, -1.799], [-5.036, 1.454, -1.799], [-2.518, 1.454, -1.799], [-3.777, 3.634, -1.799], [-5.036, -2.907, -1.799], [-1.259, 3.634, -1.799], [-1.259, -0.727, -1.799], [-3.777, -0.727, -0.257], [-5.036, 1.454, -0.257], [-2.518, 1.454, -0.257], [-3.777, 3.634, -0.257], [-5.036, -2.907, -0.257], [-1.259, 3.634, -0.257], [-1.259, -0.727, -0.257], [-2.518, 0.0, 0.257], [-3.777, 2.18, 0.257], [-1.259, 2.18, 0.257], [-2.518, 4.361, 0.257], [-3.777, -2.18, 0.257], [-5.036, 0.0, 0.257], [-1.259, 6.541, 0.257], [-2.518, 0.0, 1.799], [-3.777, 2.18, 1.799], [-1.259, 2.18, 1.799], [-2.518, 4.361, 1.799], [-3.777, -2.18, 1.799], [-5.036, 0.0, 1.799], [-1.259, 6.541, 1.799], [-1.259, 0.727, 2.313], [-2.518, 2.907, 2.313], [-5.036, -1.454, 2.313], [-1.259, 5.088, 2.313], [-2.518, -1.454, 2.313], [-3.777, 0.727, 2.313], [-5.036, 2.907, 2.313], [-1.258, 0.727, 3.854], [-2.516, 2.909, 3.854], [-5.035, -1.452, 3.854], [-1.257, 5.089, 3.854], [-2.517, -1.452, 3.854], [-3.776, 0.728, 3.854], [-5.034, 2.909, 3.854], [-5.034, 1.455, 4.368], [-3.775, -0.726, 4.368], [-3.775, 3.635, 4.369], [-1.257, 3.636, 4.37], [-5.034, -2.906, 4.368], [-2.516, 1.455, 4.369], [-1.258, -0.727, 4.369], [-3.776, -0.725, 5.91], [-3.774, 3.635, 5.91], [-5.034, 1.455, 5.91], [-1.258, 3.636, 5.911], [-1.258, -0.727, 5.91], [-5.035, -2.906, 5.908], [-2.516, 1.455, 5.91], [-3.775, -2.18, 6.422], [-1.257, 2.182, 6.425], [-2.516, 0.001, 6.423], [-3.774, 2.181, 6.425], [-5.034, 0.001, 6.425], [-1.257, 6.542, 6.424], [-2.516, 4.362, 6.428], [-3.776, -2.18, 7.969], [-3.775, 2.181, 7.972], [-2.517, 0.0, 7.97], [-5.035, 0.001, 7.972], [-1.258, 2.18, 7.971], [-5.034, -4.36, 7.97], [-2.516, 4.361, 7.975], [-5.034, 2.908, 8.47], [-3.775, 0.728, 8.472], [-5.035, -1.454, 8.471], [-1.258, 0.726, 8.47], [-2.517, -1.453, 8.472], [-2.515, 2.907, 8.475], [-1.257, 5.089, 8.475], [-5.038, 2.906, 9.834], [-1.256, 0.728, 9.834], [-3.775, 0.726, 9.837], [-2.52, -1.451, 9.836], [-5.032, -1.456, 9.836], [-2.518, 2.904, 9.839], [-1.255, 5.094, 9.839], [-2.528, 4.406, 12.922], [-4.45, 0.631, 12.912], [-0.44, 2.017, 12.913], [-4.562, 3.073, 13.126], [-2.044, 0.172, 13.114], [-0.795, 3.804, 14.551], [-1.278, 6.364, 14.609], [-2.754, 2.089, 14.609], [-3.378, -1.401, 14.609], [-2.47, 4.385, 16.325], [-0.476, 2.051, 16.34], [-4.496, 0.626, 16.339], [-2.081, 0.169, 16.44], [-4.592, 3.097, 16.441], [-0.786, 3.802, 18.11], [-1.301, 6.357, 18.101], [-2.77, 2.113, 18.101], [-3.368, -1.409, 18.119], [-2.469, 4.385, 19.865], [-0.481, 2.032, 19.866], [-4.488, 0.645, 19.865], [-2.076, 0.162, 19.862], [-4.583, 3.1, 19.864], [-0.786, 3.803, 21.62], [-1.302, 6.357, 21.631], [-2.769, 2.112, 21.63], [-3.367, -1.406, 21.611], [-2.473, 4.385, 23.412], [-0.475, 2.054, 23.392], [-4.498, 0.627, 23.395], [-2.082, 0.17, 23.292], [-4.592, 3.098, 23.29]]}}], "notes_on_the_results": {"notes": ["the search could add or remove atoms at the chemical potentials given, as if from a reservoir, and the interface energy includes what that gained; had the two crystals been their only source, with pure elements left over, the same cells would give −4.40 J/m², or less if those elements reacted in turn"]}, "run_times": ["structure search with the learned potential PET-MAD (195 atoms): 1,170 s on 16 vCPUs (AMD EPYC).", "r²SCAN relaxation in our DFT code (195 atoms): 319 s on 16 vCPUs (Intel Xeon).", "r²SCAN single point in our DFT code (195 atoms): 2,081 s on 16 vCPUs (Intel Xeon)."]}